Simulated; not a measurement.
{"formula": "SrMo3O6(PO4)2", "space_group": "P2_1/m", "property": "phonon spectrum", "method": {"name": "harmonic phonons by finite displacements in r²SCAN+U", "program": "The DFT code for the forces and phonopy 4.13 for the interpolation, with our own scripts for the force constants and sums", "known_error": "In our tests of r²SCAN on magnetic insulators, mostly with a U, the highest optical frequency at Γ, without any longitudinal shift, was typically 1% from the measured one and at worst 35% (17 crystals), and the entropy, which lacks the spins' part, up to 22% too low (4)."}, "notes": ["The force constants are from frozen waves at 8 distinct wavevectors, on a superlattice that is at least 12 Å across.", "The LO–TO splitting is from Born charges and ε∞ found by perturbation theory with PBEsol+U, on the crystal as relaxed in PBEsol+U, with a U of 4.38 eV on Mo, so the longitudinal modes and the highest frequency are less sure than the rest.", "The optical frequencies at Γ are without the shift of the longitudinal modes.", "The sums over the modes are given whether or not the crystal survives to each temperature, and leave out anharmonicity, thermal expansion and the spins' part.", "The forces are those of its calculated ferrimagnetic order at 0 K.", "An instability between the calculated wavevectors could be missed, as could a weak one to a uniform strain.", "The Debye temperature is that of a Debye spectrum with the same mean frequency, and can lie far from the usual one, which rests on the sound waves.", "The dispersion's lines are in the reciprocal axes of the conventional cell, and run from Γ up to the wave that doubles the primitive cell. A point with * is interpolated, which is least sure for the lowest branches, and can make a real mode imaginary. At ζ = 0 the longitudinal modes have their shift for that direction. Only the lowest and the highest modes are listed, and … stands for the rest.", "Wavevectors q are in the reciprocal axes of the conventional cell.", "The remaining notes are on the crystal's structure and ground state.", "The gap in r²SCAN+U may be too narrow, but a U on Mo or W can also open a gap in a crystal that is really a metal.", "r²SCAN+U can choose the wrong magnetic order, or give one to a crystal that really has none.", "A U can give moments to a compound with one d electron that really has none, as it does the metal SrVO₃, and VO₂, whose ions really pair."], "caution": "The crystal's structure or ground state is in some doubt; see the notes after the results.", "structure": {"cell": {"a": 8.36, "b": 6.441, "c": 10.668, "beta": 112.74}, "sites": [["Sr", "2e", 0.0111, 0.25, 0.2471], ["Mo", "2e", 0.3352, 0.25, 0.8766], ["Mo", "2e", 0.748, 0.25, 0.5126], ["Mo", "2e", 0.7613, 0.25, 0.8337], ["P", "2e", 0.3431, 0.25, 0.5612], ["P", "2e", 0.3785, 0.25, 0.1998], ["O", "2e", 0.2742, 0.25, 0.6739], ["O", "2e", 0.4377, 0.25, 0.0805], ["O", "2e", 0.5349, 0.25, 0.3331], ["O", "2e", 0.5412, 0.25, 0.6149], ["O", "2e", 0.5589, 0.25, 0.8848], ["O", "2e", 0.8717, 0.25, 0.7029], ["O", "2e", 0.8944, 0.25, 0.4392], ["O", "2e", 0.9289, 0.25, 0.9854], ["O", "4f", 0.2154, 0.0269, 0.861], ["O", "4f", 0.2594, 0.0637, 0.1921], ["O", "4f", 0.2648, 0.0633, 0.4664]], "relaxed_in": "r²SCAN+U (U = 2.7 eV on Mo)", "starting_structure": "a measured one from the Crystallography Open Database"}, "values": {"has_imaginary_modes": false, "highest_frequency_cm-1": 1213, "optical_frequencies_at_gamma_cm-1": [44, 62, 65, 79, 83, 85, 90, 91, 102, 103, 109, 109, 111, 119, 123, 126, 129, 129, 132, 139, 141, 149, 170, 171, 173, 176, 180, 193, 195, 208, 208, 210, 210, 219, 221, 229, 229, 233, 239, 241, 242, 247, 252, 257, 261, 269, 272, 275, 277, 284, 285, 291, 298, 301, 304, 314, 318, 318, 335, 336, 347, 361, 362, 362, 373, 379, 388, 395, 404, 420, 424, 465, 468, 474, 484, 513, 514, 528, 529, 542, 552, 558, 563, 582, 589, 636, 642, 654, 657, 684, 698, 798, 827, 905, 907, 932, 937, 958, 964, 967, 967, 977, 979, 981, 988, 1015, 1021, 1027, 1031, 1053, 1055, 1062, 1080, 1114, 1120, 1156, 1165], "highest_longitudinal_frequency_at_gamma_cm-1": 1213, "frequencies_at_zone_boundary_cm-1": {"q = (1/2, 0, 0)": [27, 50, 58, 59, 67, 73, 78, 78, 83, 85, 96, 97, 98, 101, 109, 112, 113, 118, 119, 123, 133, 137, 140, 146, 154, 166, 166, 168, 173, 184, 196, 203, 203, 210, 211, 211, 215, 222, 224, 225, 233, 237, 243, 245, 245, 259, 260, 267, 272, 276, 278, 278, 278, 282, 294, 298, 300, 305, 316, 318, 319, 336, 341, 346, 356, 362, 367, 376, 380, 387, 396, 402, 420, 424, 465, 467, 475, 483, 515, 522, 528, 530, 542, 552, 558, 565, 590, 590, 636, 643, 653, 664, 672, 702, 805, 863, 905, 907, 933, 935, 961, 966, 967, 969, 978, 979, 1000, 1001, 1016, 1021, 1027, 1032, 1053, 1057, 1061, 1080, 1112, 1116, 1166, 1200], "q = (0, 0, 1/2)": [32, 40, 50, 50, 53, 76, 79, 88, 90, 92, 93, 95, 97, 106, 106, 114, 117, 122, 123, 126, 127, 130, 139, 142, 149, 164, 170, 182, 186, 187, 190, 190, 196, 201, 210, 218, 225, 225, 229, 232, 233, 236, 241, 244, 248, 253, 263, 265, 266, 275, 276, 279, 279, 294, 299, 304, 306, 309, 316, 331, 337, 339, 344, 346, 356, 368, 369, 373, 381, 386, 393, 402, 422, 425, 463, 473, 479, 484, 514, 516, 527, 530, 542, 552, 556, 558, 583, 592, 631, 641, 654, 664, 694, 735, 810, 823, 905, 907, 932, 937, 952, 961, 967, 967, 979, 980, 987, 995, 1015, 1027, 1031, 1047, 1052, 1056, 1077, 1096, 1118, 1134, 1148, 1207], "q = (1/2, 0, 1/2)": [35, 47, 65, 65, 65, 70, 76, 88, 90, 93, 94, 99, 99, 101, 107, 114, 119, 119, 120, 123, 124, 125, 132, 144, 152, 164, 167, 175, 182, 183, 188, 193, 201, 202, 214, 220, 221, 221, 224, 226, 237, 239, 242, 248, 250, 253, 258, 266, 271, 273, 274, 277, 280, 285, 300, 304, 306, 307, 318, 325, 332, 335, 343, 344, 359, 364, 365, 377, 384, 386, 394, 399, 422, 424, 462, 470, 478, 484, 513, 519, 527, 530, 543, 552, 558, 559, 590, 590, 630, 641, 657, 665, 677, 723, 805, 857, 905, 907, 934, 934, 966, 967, 967, 970, 978, 980, 984, 991, 1015, 1022, 1031, 1048, 1050, 1056, 1075, 1094, 1122, 1142, 1142, 1178], "q = (0, 1/2, 0)": [55, 55, 65, 65, 84, 84, 95, 95, 98, 98, 102, 102, 115, 115, 126, 126, 129, 129, 139, 139, 148, 148, 152, 152, 167, 167, 175, 175, 182, 182, 187, 187, 200, 200, 203, 203, 225, 225, 232, 232, 236, 236, 246, 246, 252, 252, 258, 258, 268, 268, 282, 282, 296, 296, 306, 306, 310, 310, 316, 316, 340, 340, 350, 350, 360, 360, 366, 366, 383, 383, 404, 404, 431, 431, 467, 467, 478, 478, 512, 512, 529, 529, 536, 536, 564, 564, 587, 587, 649, 649, 666, 666, 679, 679, 801, 801, 921, 921, 933, 933, 959, 959, 980, 980, 1009, 1009, 1016, 1016, 1027, 1027, 1033, 1033, 1043, 1043, 1094, 1094, 1121, 1121, 1153, 1153], "q = (1/2, 1/2, 1/2)": [58, 58, 73, 73, 81, 81, 89, 89, 104, 104, 108, 108, 111, 111, 122, 122, 126, 126, 135, 135, 146, 146, 159, 159, 164, 164, 172, 172, 183, 183, 191, 191, 195, 195, 204, 204, 219, 219, 230, 230, 242, 242, 244, 244, 255, 255, 266, 266, 270, 270, 275, 275, 295, 295, 304, 304, 306, 306, 322, 322, 338, 338, 351, 351, 357, 357, 373, 373, 382, 382, 402, 402, 431, 431, 466, 466, 482, 482, 512, 512, 530, 530, 535, 535, 562, 562, 590, 590, 646, 646, 666, 666, 677, 677, 813, 813, 921, 921, 930, 930, 963, 963, 982, 982, 1007, 1007, 1018, 1018, 1027, 1027, 1036, 1036, 1043, 1043, 1087, 1087, 1123, 1123, 1153, 1153], "q = (1/2, 1/2, 0)": [63, 63, 65, 65, 79, 79, 81, 81, 101, 101, 103, 103, 112, 112, 122, 122, 136, 136, 140, 140, 151, 151, 154, 154, 166, 166, 173, 173, 181, 181, 187, 187, 200, 200, 205, 205, 221, 221, 230, 230, 235, 235, 247, 247, 254, 254, 256, 256, 265, 265, 283, 283, 296, 296, 305, 305, 312, 312, 320, 320, 341, 341, 348, 348, 357, 357, 368, 368, 378, 378, 404, 404, 430, 430, 468, 468, 478, 478, 513, 513, 529, 529, 536, 536, 565, 565, 590, 590, 649, 649, 662, 662, 673, 673, 816, 816, 921, 921, 932, 932, 962, 962, 986, 986, 1011, 1011, 1013, 1013, 1027, 1027, 1030, 1030, 1041, 1041, 1092, 1092, 1114, 1114, 1161, 1161], "q = (0, 1/2, 1/2)": [69, 69, 71, 71, 81, 81, 88, 88, 103, 103, 110, 110, 119, 119, 122, 122, 124, 124, 135, 135, 146, 146, 152, 152, 169, 169, 171, 171, 183, 183, 191, 191, 196, 196, 205, 205, 220, 220, 234, 234, 243, 243, 246, 246, 252, 252, 264, 264, 268, 268, 273, 273, 295, 295, 304, 304, 307, 307, 327, 327, 336, 336, 350, 350, 359, 359, 376, 376, 383, 383, 402, 402, 431, 431, 467, 467, 481, 481, 511, 511, 530, 530, 534, 534, 559, 559, 589, 589, 646, 646, 665, 665, 689, 689, 798, 798, 921, 921, 931, 931, 955, 955, 987, 987, 1008, 1008, 1016, 1016, 1029, 1029, 1033, 1033, 1046, 1046, 1086, 1086, 1123, 1123, 1158, 1158]}, "dispersion_cm-1": {"(ζ, 0, 0)": {"ζ = 0": [0, 0, 0, 44, 62, 65, 79, 83, 85, 90, 91, 102, 103, 109, 110, 111, 119, "…", 1080, 1114, 1122, 1156, 1200], "ζ = 1/4*": [14, 29, 48, 53, 61, 66, 80, 80, 84, 85, 93, 102, 102, 105, 107, "…", 1080, 1113, 1119, 1161, 1201], "ζ = 1/2": [27, 50, 58, 59, 67, 73, 78, 78, 83, 85, 96, 97, 98, 101, 109, "…", 1080, 1112, 1116, 1166, 1200]}, "(0, ζ, 0)": {"ζ = 0": [0, 0, 0, 44, 62, 71, 79, 83, 85, 90, 91, 102, 103, 109, 109, 116, 119, "…", 1097, 1114, 1120, 1156, 1165], "ζ = 1/4*": [28, 30, 65, 66, 73, 82, 83, 90, 96, 97, 105, 110, 112, 114, 121, "…", 1104, 1114, 1121, 1153, 1158], "ζ = 1/2": [55, 55, 65, 65, 84, 84, 95, 95, 98, 98, 102, 102, 115, 115, 126, 126, 129, 129, 139, 139, 148, 148, 152, 152, 167, 167, 175, 175, 182, 182, "…", 1033, 1033, 1043, 1043, 1094, 1094, 1121, 1121, 1153, 1153]}, "(0, 0, ζ)": {"ζ = 0": [0, 0, 0, 44, 62, 65, 79, 83, 85, 90, 91, 102, 103, 109, 109, 111, 122, "…", 1111, 1114, 1120, 1156, 1204], "ζ = 1/4*": [16, 26, 46, 54, 55, 69, 73, 79, 89, 91, 91, 99, 100, 103, 110, "…", 1101, 1119, 1126, 1153, 1206], "ζ = 1/2": [32, 40, 50, 50, 53, 76, 79, 88, 90, 92, 93, 95, 97, 106, 106, "…", 1096, 1118, 1134, 1148, 1207]}}, "density_of_states": {"bin_width_cm-1": 100, "percent_of_modes": [8, 19, 18, 13, 6, 8, 5, 1, 1, 8, 8, 3, 0]}, "mean_frequency_cm-1": 449, "mean_frequency_by_element_cm-1": {"Sr": 120, "Mo": 274, "P": 650, "O": 481}, "debye_temperature_of_the_mean_frequency_K": 861, "widest_gap_cm-1": 42, "branch_groups": [{"branches": 72, "range_cm-1": [0, 405], "kinetic_energy_percent": {"O": 66, "Mo": 21}}, {"branches": 6, "range_cm-1": [420, 484], "kinetic_energy_percent": {"O": 93}}, {"branches": 8, "range_cm-1": [511, 566], "kinetic_energy_percent": {"O": 64, "P": 27}}, {"branches": 2, "range_cm-1": [582, 592], "kinetic_energy_percent": {"O": 71, "P": 26}}, {"branches": 6, "range_cm-1": [630, 761], "kinetic_energy_percent": {"O": 75, "P": 20}}, {"branches": 2, "range_cm-1": [795, 863], "kinetic_energy_percent": {"O": 87, "Mo": 10}}, {"branches": 2, "range_cm-1": [905, 922], "kinetic_energy_percent": {"O": 80, "Mo": 19}}, {"branches": 2, "range_cm-1": [930, 937], "kinetic_energy_percent": {"O": 88}}, {"branches": 20, "range_cm-1": [952, 1213], "kinetic_energy_percent": {"O": 75, "P": 22}}], "zero_point_energy_meV_per_atom": 83.5, "vibrational_free_energy_meV_per_atom": {"50 K": 83, "100 K": 82, "200 K": 72, "298 K": 57, "600 K": -25, "1000 K": -186}, "vibrational_entropy_J_per_K_mol_atoms": {"50 K": 1.5, "100 K": 5.1, "200 K": 12.5, "298 K": 18.6, "600 K": 32.4, "1000 K": 44.2}, "isochoric_heat_capacity_J_per_K_mol_atoms": {"50 K": 3.1, "100 K": 7.7, "200 K": 13.7, "298 K": 17.1, "600 K": 21.9, "1000 K": 23.7}, "isochoric_specific_heat_at_298_K_J_per_g_K": 0.518, "mean_on_site_force_constant_N_per_m": {"Sr": 90, "Mo": 724, "P": 995, "O": 320}, "rms_displacement_along_one_axis_at_298_K_Å": {"Sr": 0.101, "Mo": 0.074, "P": 0.073, "O": 0.109}, "rms_displacement_along_one_axis_at_0_K_Å": {"Sr": 0.044, "Mo": 0.034, "P": 0.039, "O": 0.062}, "rms_displacement_by_axis_at_298_K_Å": {"Sr": {"a": 0.089, "b": 0.124, "c": 0.086}, "Mo": {"a": 0.076, "b": 0.074, "c": 0.071}, "P": {"a": 0.079, "b": 0.075, "c": 0.069}, "O": {"a": 0.107, "b": 0.12, "c": 0.102}}}, "ground_state": {"method": "r²SCAN+U", "program": "dft", "energy_above_hull_meV_per_atom": 1, "magnetic_order": "ferrimagnetic"}, "notes_on_the_results": {"notes": ["The zone's boundary is listed only where a wave doubles the cell. The softest mode there has 41% of its kinetic energy on Mo, 38% on O and 12% on P, and moves the atoms mostly along b. O moves furthest.", "The remaining notes are on the crystal's structure and ground state.", "Its opposed Mo moments are equal, as in an antiferromagnet, and it counts as ferrimagnetic only because no symmetry relates their sites.", "A U works against bonds between atoms of Mo or W, and favours moments in their place. In this crystal, atoms of Mo or W have moments, and their polyhedra share edges or faces. Not all such neighbours really bond. But if these do, their moments, their couplings and the gap may be false, and a form with shorter bonds may be more stable. An oxide may also seem much more stable than it is: of 36 with such moments, the U lowered the energy above the hull in 28, and by over 100 meV per atom in 11."]}, "run_times": {"this_property": ["r²SCAN+U single point, 306 runs (spin-polarised): from 53 s (40 atoms, 64 k-points) to 4.2 min (80 atoms, 32 k-points) on 16 vCPUs (AMD EPYC), summing to 12 h.", "PBEsol+U single point, 3 runs (40 atoms, spin-polarised): from 15 s (24 k-points) to 33 s (72 k-points) on 16 vCPUs (AMD EPYC), summing to 64 s.", "PBEsol+U search for the lowest filling of the orbitals (40 atoms, 9 k-points, spin-polarised, light settings): 3.7 min on 4 vCPUs (AMD EPYC).", "PBEsol+U relaxation (40 atoms, 24 k-points, spin-polarised, 7 steps): 30 s on 16 vCPUs (AMD EPYC).", "PBEsol+U single point with band energies, 2 runs (40 atoms, 72 k-points, spin-polarised): 45 s (bands at 27 k-points) and 67 s (bands at 62 k-points) on 16 vCPUs (AMD EPYC).", "PBEsol+U DFPT permittivity and Born charges with their ground state (40 atoms, 36 k-points, further k-points of its own for the field's response, spin-polarised): 5.1 min on 16 vCPUs (AMD EPYC).", "phonopy, phonon spectrum and thermal properties from given force constants (40 atoms): 13 s on 4 vCPUs (AMD EPYC).", "phonopy, phonon density of states from given force constants (40 atoms): 5 s on 4 vCPUs (AMD EPYC).", "phonopy, phonon dispersion from given force constants (40 atoms): 3 s on 4 vCPUs (AMD EPYC).", "Together these used 196 vCPU-hours."]}}